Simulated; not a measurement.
{"formula": "ZrCuSiP", "space_group": "P4/nmm", "property": "dilute substitutional solute", "of": {"solute": "As"}, "method": {"name": "r²SCAN supercell, relaxed in a fixed cell and corrected for its strain", "program": "our DFT code", "known_error": "In pure non-magnetic metals, plain r²SCAN missed 22 measured heats of solution by 0.13 eV on average and up to 0.5, 32 changes of volume by 0.6 Å³ and up to 3.8, with transition metals' the worst, and 18 bindings with a vacancy by 0.07 eV and up to 0.2, and all three heats at saturation were 0.3 to 0.7 eV too high; no compound was checked."}, "notes": ["One atom of As took the place of one of P or Si or Zr or Cu in a supercell of 64 atoms that repeats every 10.1 Å, and the atoms were relaxed in the fixed cell. Each of four unlike sites was calculated."], "values": {"replaces": "P", "heat_of_solution_from_its_element_eV": -0.32, "chemical_potential_of_the_replaced_atom_for_that_heat_from_its_element_eV": -0.81, "heat_of_solution_at_saturation_eV": 0.25, "change_of_volume_Å3_per_solute_atom": 3.8}, "structure": {"origin_choice": 2, "cell": {"a": 3.578, "c": 9.511}, "sites": [["Zr", "2c", 0.25, 0.25, 0.2713], ["Cu", "2a", 0.75, 0.25, 0], ["Si", "2b", 0.75, 0.25, 0.5], ["P", "2c", 0.25, 0.25, 0.831]], "relaxed_in": "r²SCAN", "starting_structure": "a calculated one from the Materials Project"}, "ground_state": {"method": "r²SCAN", "program": "our DFT code", "energy_above_hull_meV_per_atom": 18, "magnetic_order": "none"}, "repeats": [{"of": "a solute", "report": ["As as a solute, by VASP in r²SCAN, with the atoms where our DFT code left them, and our DFT code's values in brackets: its heat of solution is −0.35 eV (−0.32), its heat at saturation is 0.23 eV (0.25) and it changes the volume by 3.6 Å³ (3.8).", "Only the sites that gave those values were repeated. The repeat keeps the first calculation's atoms and supercell, so it doesn't show whether a lower form was missed, or test the supercell's size. It takes the first calculation's corrections for finer k-points and for the cell's swelling, its bulk modulus, and its chemical potentials as counted from the elements."], "run_times": {"this_calculation": ["Our DFT code, r²SCAN single point (8 atoms, 128 k-points): 4 s on 4 vCPUs (AMD EPYC)."]}}], "notes_on_the_results": {"notes": ["Its heat of solution on P is −0.32 eV, counted from black As (space group Cmce, not its usual form), so dissolving it gives off heat. That is for the growth of the host that favours the solute most, with a chemical potential, counted from the element at 0 K, of −0.81 eV for P, in equilibrium with elemental Si, solid Cu₄Si from our own calculations, solid ZrP from the Materials Project and solid ZrCu₄Si₂ from Alexandria. The heat would be −0.06 eV on Si, 2.27 eV on Zr and 3.27 eV on Cu, in the growth that favours each. So those differences needn't be site preferences. The As prefers the site of P to that of Si by 0.26 eV where the host is grown poorest in P, and the site of P to that of Si by 0.02 eV where it is poorest in Si or Zr or Cu. At saturation the heat on P is 0.25 eV, with chemical potentials, counted from the elements at 0 K, of −0.33 eV for As and −0.56 eV for P, in equilibrium with solid ZrP from the Materials Project and solid Zr₂AsP (structure by analogy). That heat depends on how stable solid Zr₂AsP really is, for which only a predicted structure was used. The higher the heat at saturation, the less dissolves.", "With the As on P, relaxing moves the nearest atoms: 4 Cu by 0.05 Å outwards; 4 Zr by 0.04 Å outwards. The As ends 0.04 Å off the site, and as nearest neighbours has 4 Cu at 2.48 Å and 4 Zr at 2.73 Å. By the cell's stress and the host's bulk modulus, each atom of As would swell the crystal by 3.8 Å³, or 25% of a mean atom's volume. This state has no moments, and no run started with one on the solute.", "On Si the As would change the volume by +2.5 Å³, and has 4 Si at 2.59 Å and 4 Zr at 2.82 Å. On Zr it would change the volume by +6.5 Å³, ends 0.63 Å off the site, and has 4 Si at 2.48 Å. On Cu it would change the volume by +9.3 Å³, and has 4 Cu at 2.55 Å and 4 P at 2.61 Å.", "No site between the atoms was calculated. Each cell was relaxed again after the As had been pushed 0.3 Å off its place, so that no symmetry could hold it. That gained no more than 0.02 eV. A lower form may still have been missed. Zero-point motion and the entropy of vibrations are left out."]}, "run_times": {"this_property": ["Our DFT code, r²SCAN single point, 3 runs (8 atoms, 1,176 k-points): 15 to 17 s each on 4 vCPUs (AMD EPYC), summing to 47 s.", "Our DFT code, r²SCAN single point, 8 runs (64 atoms): from 27 s (16 k-points, spin-polarised) to 82 s (147 k-points) on 16 vCPUs (AMD EPYC), summing to 7.1 min.", "Our DFT code, r²SCAN relaxation in a fixed cell, 12 runs (64 atoms, 16 k-points): from 16 s to 75 s (both of those: 5 steps) on 16 vCPUs (AMD EPYC), summing to 6.8 min.", "Its runs, timed or not, include those on the perfect crystal, but not any shared ones behind its elements' energies and its competing phases."]}}